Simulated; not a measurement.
{"formula": "Cu", "space_group": "Fm-3m", "property": "dilute substitutional solute", "of": {"solute": "Ga"}, "method": {"name": "r²SCAN supercell, relaxed in a fixed cell and corrected for its strain", "program": "dft", "known_error": "In pure non-magnetic metals, plain r²SCAN missed 22 measured heats of solution by 0.13 eV on average and up to 0.5, 32 changes of volume by 0.6 Å³ and up to 3.8, with transition metals' the worst, and 18 bindings with a vacancy by 0.07 eV and up to 0.2, and all three heats at saturation were 0.3 to 0.7 eV too high."}, "notes": ["One atom of Ga took the place of one of Cu in a supercell of 64 atoms that repeats every 10.1 Å, and the atoms were relaxed in the fixed cell.", "No site between the atoms was calculated. Each relaxation kept its starting symmetry, so a lower form with less would have been missed. Zero-point motion and the entropy of vibrations are left out."], "caution": "The crystal's structure or ground state is in some doubt; see the notes after the results.", "structure": {"cell": {"a": 3.577}, "sites": [["Cu", "4a", 0, 0, 0]], "relaxed_in": "r²SCAN", "starting_structure": "a measured one from the Crystallography Open Database"}, "values": {"replaces": "Cu", "heat_of_solution_from_its_element_eV": -0.36, "heat_of_solution_at_saturation_eV": 0.08, "change_of_volume_Å3_per_solute_atom": 2.6, "strongest_binding_with_a_neighbouring_vacancy_eV": 0.15}, "ground_state": {"method": "r²SCAN", "program": "dft", "energy_above_hull_meV_per_atom": 0, "magnetic_order": "none"}, "notes_on_the_results": {"notes": ["Its heat of solution is −0.36 eV, counted from α-Ga (space group Cmce), so dissolving it gives off heat. At saturation the heat is 0.08 eV, with a chemical potential, counted from the element at 0 K, of −0.45 eV for Ga, in equilibrium with solid Cu₅Ga (structure by analogy). That heat depends on how stable solid Cu₅Ga really is, for which only a predicted structure was used. The higher that is, the less dissolves.", "Relaxing moves the nearest atoms: 12 Cu by 0.02 Å outwards on average. By the cell's stress and the host's bulk modulus, each atom of Ga would swell the crystal by 2.6 Å³, or 23% of a mean atom's volume. No moment was put on the solute.", "Its binding energy with a vacancy of Cu at 2.53 Å is 0.15 eV, so they attract. There the Ga moves 0.07 Å towards the empty site. That is counted from the solute and the vacancy in cells of their own, with every cell corrected for its strain.", "The remaining notes are on the crystal's structure and ground state.", "Only estimates put some other structures of this formula higher, so one may still be lower. They rest partly on a stored DFT result in the DFT code's r²SCAN+rVV10, shifted by a fit to the scale of the DFT code's r²SCAN, and partly on structures that a learned potential relaxed, and DFT didn't."]}, "run_times": {"this_property": ["Choice of a supercell: 6 s on 16 vCPUs (AMD EPYC).", "r²SCAN single point, 3 runs (1 atom, 24×24×24 k-mesh): 4 to 5 s each on 4 vCPUs (AMD EPYC), summing to 14 s.", "r²SCAN single point, 6 runs: from 35 s (63 atoms, 3×3×3 k-mesh, spin-polarised) to 4.8 min (63 atoms, 6×6×6 k-mesh) on 16 vCPUs (AMD EPYC), summing to 9.7 min.", "r²SCAN relaxation in a fixed cell, 6 runs (3×3×3 k-mesh, 4 steps): from 21 s (64 atoms) to 80 s (63 atoms) on 16 vCPUs (AMD EPYC), summing to 3.9 min.", "Together these used 3.7 vCPU-hours.", "Its runs, timed or not, include those on the perfect crystal, but not any shared ones behind its elements' energies and its competing phases."]}}